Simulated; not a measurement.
{"formula": "Rb2BaSnTe4", "space_group": "I-42m", "property": "spin–orbit splittings at the band edges", "method": {"name": "r²SCAN with spin–orbit coupling", "program": "dft", "known_error": "In our tests on 11 semiconductors with no atom heavier than tellurium, r²SCAN's split-off energies were typically 5% under the measured ones (in Carrier and Wei, arXiv:cond-mat/0403409), while its gaps are usually too narrow, and its spin splittings have had only one test against measurement (Sakano et al., arXiv:1205.3005)."}, "notes": ["The bands, and so the gap, were made self-consistent with spin–orbit coupling, with no atom moved.", "Coordinates of k are in the reciprocal axes of the conventional cell.", "The remaining notes are on the crystal's structure and ground state.", "The gap in r²SCAN+rVV10 is typically 20 to 30% too narrow, by our tests.", "With spin–orbit coupling a gap in r²SCAN+rVV10 is usually too narrow, so it needn't be nearer the real one than the gap without."], "values": {"r²SCAN_gap_without_the_coupling_eV": 1.32, "r²SCAN_gap_with_the_coupling_eV": 1.19, "valence_top_at": "near k = (0.02, 0, 0)", "conduction_bottom_at": "zone-boundary point k = (1, 0, 0)", "valence_split_off_energy_eV": 0.43, "valence_spin_splitting_meV": 5, "valence_spin_splitting_coefficient_α_eV_Å": 0.16, "conduction_spin_splitting_meV": 0, "conduction_spin_splitting_coefficient_α_eV_Å": "under 0.05"}, "structure": {"cell": {"a": 8.662, "c": 8.339}, "sites": [["Rb", "4c", 0, 0.5, 0], ["Ba", "2a", 0, 0, 0], ["Sn", "2b", 0, 0, 0.5], ["Te", "8i", 0.1858, 0.1858, 0.3053]], "relaxed_in": "r²SCAN+rVV10", "starting_structure": "a calculated one, made by putting other elements into a structure from the Materials Project or the Crystallography Open Database and relaxing it with the learned potential PET-OMat"}, "ground_state": {"method": "r²SCAN+rVV10", "program": "dft", "energy_above_hull_meV_per_atom": 12, "magnetic_order": "none"}, "notes_on_the_results": {"notes": ["Without the coupling, the valence edge at the zone-boundary point k = (1, 0, 0) has three levels within 150 meV. With it, the second pair of levels there lies 107 meV lower than the first, and the third 501 meV lower. That fits one threefold level which the crystal field has split, with a split-off energy of 433 meV, though the levels' orbitals weren't examined.", "Without the coupling, the conduction edge isn't a threefold level that lies clear of the other bands, so it gets no split-off energy.", "Spins at the valence edge: the band's two branches lie 4.8 meV apart. The edge lies 0.015 Å⁻¹ from Γ, where time reversal makes them meet, and 1.1 meV higher than the band there. Near Γ they part by 2αk, with a linear coefficient α of 0.16 eV Å across [0 0 1] and next to nothing along it. The spins turn the opposite way to k as k goes round the point, in Dresselhaus's pattern. Their component along any one axis makes up at most 50% of their squared length, with each direction of k weighted by its splitting squared. Rashba's pattern makes up 0% of the spins' squared length, with the same weights.", "Spins at the conduction edge: the band's two branches lie within 1 meV of each other. Near the zone-boundary point k = (1, 0, 0) they have no splitting that is linear in k, or one with a coefficient under 0.05 eV Å. The fit gives about 0.027, which is too small to be resolved here."]}, "run_times": {"this_property": ["r²SCAN single point, 2 runs (8 atoms): 5 s (3×3×3 k-mesh) and 18 s (5×5×5 k-mesh) on 4 vCPUs.", "r²SCAN single point with band energies, 2 runs (8 atoms, 3×3×3 k-mesh): 10 s (bands at 3 k-points) and 22 s (bands at 39 k-points) on 4 vCPUs (Intel Xeon).", "r²SCAN+SOC single point with band energies (8 atoms, 3×3×3 k-mesh, with a search for the band edges over many further k-points): 32 s on 16 vCPUs (Intel Xeon).", "Together these used 12 vCPU-minutes."]}}